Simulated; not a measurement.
{"series": "Guests put into the same voids of amorphous WSi₂, in which only the guest changes", "guest": "Cu", "host": "amorphous WSi₂", "what": "One extra Cu atom, put in turn into each cell's roomiest void and the roomiest that lies 4.5 Å or more from that, and the lowest way that was found out of the place in which it comes to rest. That can be the site of a host atom, which it has pushed away. These are single hops, often uphill or with neighbours moving too, and not a path across the film.", "method": "Plane-wave PAW DFT in our DFT code, in neutral cells at the host's own lattice, with a Gaussian smearing of 0.1 eV and no vibrational terms. r²SCAN relaxed the atoms to about 0.025 eV/Å, and ran climbing-image elastic bands to 0.06, at the one k-point (¼, ¼, ¼) and without the program's default test that a top has only one unstable direction. Its energies are single points with a search for lower electronic states, on a shifted 2×2×2 mesh, with a smooth cutoff centred on 510 eV, and are extrapolated to no smearing. PBEsol and RPBE have the same structures, scaled to the host's volume in that functional, with no relaxation or search of their own, so a very low barrier can come out negative. They start from r²SCAN's state, or for a foreign guest from V to Ni afresh, with a moment on it.", "search": "The learned potential PET-MAD-S 1.6 let the guest fall, up to six times, to any lower state that it found within 2 Å or behind a barrier under 0.3 eV. It then pulled it in up to 16 directions until it rested in a well 2 Å or more away, and relaxed up to six of those paths. r²SCAN ran up to four of the lowest. From r²SCAN's start, the learned potential PET-MAD then made bands to up to 32 points around the guest, and r²SCAN ran up to three of the lowest. Where r²SCAN met a lower start, both searches proposed again from there, for up to six rounds in all. r²SCAN's lowest band from the last start that moves the guest 1.8 Å or more is given, with any that ends in a well preferred. In 1 of the voids a lower site or path from a second search for this guest was tried too, with more rounds from any lower start. Most other guests had no second search.", "definitions": "The solution energy is the cell's with the guest, less the host's and that of an atom of the guest's element. Where the host relaxed to a lower state once the guest was taken out, that state is the reference (host_settled_by_eV). The barrier is the path's top over its start, and the top over the element is the sum of those two. Any settling of the glass along the path counts in its top and end. An element's reference is its crystal, relaxed in each functional: face-centred cubic Cu. A rate is (kT/h) exp(−barrier/kT), with that prefactor assumed, for a guest that is already at the start. It ignores the hop back, and so is no rate of diffusion. Neighbours lie within 0.45 Å of the sum of the two covalent radii. Charges and volumes are Bader's, and are null where the program warned of unstable basins at or beside the guest, and for Be, whose charges proved erratic. Moments are Hirshfeld's, and in a host that is otherwise no magnet a small one on the cell alone may be an artefact. atoms_near lists those within 3.6 Å of the guest, by their x, y and z from it in Å. band is at the one k-point, and gives each image's distance of the guest from its start in Å, and its energy in eV. Of the other bands, an unfinished one was usually stopped as too high, so its top is no saddle, and one to no well ends under 0.05 eV below its top. band's_warnings are the program's own codes. estimated_change_at_a_relaxed_volume_eV comes from the pressures and the bulk modulus, and isn't included in any value.", "lab_check": "This missed its check. It rests on three loose measurements of Cu's activation energy, with a mark of 25% on average. The last probably includes the energy of solution, and our mean top over the element is 58% under it. We found no value that we could use for amorphous Ta–N, Ta–Si–N, Ti–Si–N, W–N or a carbide. In 32 scored cases in metallic glasses the same barrier was on average 53% off, and too low in all. So these single hops' barriers and rates shouldn't be taken for those of long-range diffusion. No solution energy was checked.", "known_errors": "Sites differ, so in nitrides and carbides a case's mean solution energy has a standard error of about 0.24 eV (34% of its typical size), and its mean barrier one of 0.23 eV (18%). In other hosts those are 0.16 eV (26%) and 0.18 eV (16%). A missed path leaves a barrier too high, and a missed site leaves a solution energy too high and usually its barrier too low. A settling of the glass that no run exposed counts as binding, and leaves a solution energy too low. The later rounds of the search lowered the first round's top by over 0.1 eV in 161 of 791 voids. In 5% of hops the motion across the top is chiefly the host's, so the barrier of the guest's own step may differ. In 15 cases, a search twice as hard from another seed moved 90 solution energies by a mean of 0.24 eV (31% of their mean size): 22 down and 14 up by over 0.1 eV, and at worst by 2.0. It moved 88 barriers by a mean of 0.29 eV (22% of their mean size): 22 down and 24 up by over 0.1 eV, and at worst by 2.5. It moved those 15 cases' mean barriers by a mean of 0.16 eV (12% of their mean size). Going from the one k-point to the mesh moved 1309 barriers of voids and vacancies by a mean of 0.05 eV (5% of their mean size), and a 3×3×3 mesh then moved 16 voids' barriers by a mean of 0.02 eV (1% of their mean size). VASP's r²SCAN, on the same structures, differed from 23 barriers by a mean of 0.005 eV (0.5% of their mean size). The test of a top's order left 13 voids' barriers unchanged, 12 of them in metallic glasses. Three more, in trial cells of nitrides, gave no comparison, as the repeat found a lower start. No larger cell was tried.", "the_host": {"cells": "3 periodic cells with no surface, chosen from four or five for a low energy and no strong Bragg peak, though so small a cell can be partly ordered or demixed. Learned potentials quenched them from the melt (NEP89, under 1 GPa, at about 2 and 10 K/ps). The learned PET-MAD-S 1.6 annealed each briefly and kept whichever of 580 or more local disturbances, swaps of unlike atoms among them, lowered it, and r²SCAN relaxed it to about zero stress. Such a glass can still settle further, and a deposited film can be more porous, less pure or crystalline.", "atoms_in_a_cell": {"Si": 72, "W": 36}, "in_r²SCAN_without_spin": {"density_g_cm3": 9.02, "one_cell's_rough_bulk_modulus_GPa": 180, "states_at_the_Fermi_level_per_eV_and_atom": 0.32, "mean_Bader_charges_e": {"Si": -0.1, "W": 0.2}}}, "over_the_voids": {"top_over_the_element_eV": {"count": 6, "mean": {"r²SCAN": 0.61, "PBEsol": 0.48}, "r²SCAN's_range": [0.18, 0.93], "r²SCAN's_standard_error": 0.11, "methods'_agreement_beyond_0.05_eV": {"on_each_member's_sign": {"agree": 6, "disagree": 0}, "on_each_pair's_order": {"agree": 13, "disagree": 0, "too_close_to_tell": 2}}}}, "voids": [{"cell": 1, "top_over_the_element_eV": {"r²SCAN": 0.49, "PBEsol": 0.36, "RPBE": 0.47}, "host_settled_by_eV": {"r²SCAN": 0.21}, "in_r²SCAN": {"start's_distance_from_the_void_Å": 0.9, "at_the_start": {"neighbours": {"Si": {"count": 5, "shortest_Å": 2.29, "mean_Å": 2.41}, "W": {"count": 4, "shortest_Å": 2.79, "mean_Å": 2.93}}, "charge_e": -0.06, "volume_Å³": 11.8, "moment_μB": 0.0, "atoms_near": "Si 1.10 0.43 -1.96; Si -2.27 0.37 -0.52; Si 1.02 -1.15 1.83; Si 0.56 2.39 0.22; Si 0.42 -2.52 -0.11; W 2.61 -0.97 -0.28; W 1.83 1.12 1.93; Si -2.23 -1.20 1.44; W -0.94 2.19 -1.75; W -1.96 -2.07 -1.18; Si -0.26 -1.21 -2.88; Si -0.64 1.66 2.69; Si -1.80 2.83 0.67"}, "host_atoms_displaced_over_1_Å_at_the_start": {"Si": 1}, "rise_in_the_cell's_pressure_on_insertion_GPa": 0.64, "estimated_change_at_a_relaxed_volume_eV": {"solution_energy": -0.02, "barrier": -0.01}, "at_the_top": {"neighbours": {"Si": {"count": 5, "shortest_Å": 2.23, "mean_Å": 2.43}, "W": {"count": 3, "shortest_Å": 2.8, "mean_Å": 2.92}}, "charge_e": -0.16, "volume_Å³": 12.6, "moment_μB": 0.0, "atoms_near": "Si -1.82 -1.29 0.09; Si 1.84 -1.26 0.41; Si 0.01 1.76 1.49; Si -1.44 0.21 -2.07; W 2.51 1.08 0.63; Si 1.20 2.30 -1.08; W -2.42 1.23 0.84; Si -1.13 2.80 -0.66; Si 1.05 -2.50 -1.51; W 0.00 -2.75 1.47; Si -0.44 -1.04 3.20; Si 1.46 0.68 3.16; Si 1.69 0.41 -3.10"}, "moving_most_across_the_top": "the guest", "at_the_end": {"neighbours": {"Si": {"count": 4, "shortest_Å": 2.2, "mean_Å": 2.32}, "W": {"count": 3, "shortest_Å": 2.68, "mean_Å": 2.77}}, "charge_e": -0.33, "volume_Å³": 12.9, "moment_μB": 0.0}, "jump_Å": 2.19, "neighbours_left_behind": 7, "other_atoms_that_moved_over_1_Å": [], "band": [[0.0, 0.0], [0.3, 0.11], [0.9, 0.22], [1.2, 0.26], [1.5, 0.31], [1.7, 0.31], [2.2, 0.25]], "other_bands'_tops_eV": ["0.31", "1.10 (to no well)", "1.49 (unfinished)"], "moved_with_spin": false, "rise_in_the_cell's_pressure_from_start_to_top_GPa": 0.14}}, {"cell": 1, "top_over_the_element_eV": {"r²SCAN": 0.71, "PBEsol": 0.44, "RPBE": 0.6}, "in_r²SCAN": {"start's_distance_from_the_void_Å": 1.9, "at_the_start": {"neighbours": {"Si": {"count": 6, "shortest_Å": 2.24, "mean_Å": 2.36}, "W": {"count": 3, "shortest_Å": 2.78, "mean_Å": 2.91}}, "charge_e": -0.44, "volume_Å³": 12.4, "moment_μB": 0.0, "atoms_near": "Si -1.44 1.60 0.61; Si 1.66 -0.45 1.55; Si -0.22 -0.90 -2.14; Si -0.74 -2.20 0.30; Si 0.01 1.71 -1.68; Si 2.41 0.17 -0.82; W 1.57 -2.19 -0.68; W -2.89 -0.52 0.19; W 0.16 1.33 2.69; Si -1.63 -0.57 2.46; Si 0.30 3.36 1.00"}, "host_atoms_displaced_over_1_Å_at_the_start": {}, "rise_in_the_cell's_pressure_on_insertion_GPa": 1.0, "estimated_change_at_a_relaxed_volume_eV": {"solution_energy": -0.03, "barrier": 0.01}, "at_the_top": {"neighbours": {"Si": {"count": 7, "shortest_Å": 2.29, "mean_Å": 2.49}, "W": {"count": 4, "shortest_Å": 2.81, "mean_Å": 3.02}}, "charge_e": -0.18, "volume_Å³": 11.7, "moment_μB": 0.0, "atoms_near": "Si 1.66 -1.07 -1.15; Si 0.36 -1.70 1.52; Si -1.27 0.62 -1.84; Si -2.43 0.36 0.49; Si 1.91 1.61 -0.23; Si -0.87 2.28 0.95; W -0.95 0.25 2.63; Si 1.45 1.28 2.13; W 1.26 0.83 -2.57; W 2.79 -0.57 0.98; Si -1.55 -1.87 -1.87; W 0.43 -3.19 -0.69; W 0.05 3.22 -1.17"}, "moving_most_across_the_top": "the guest", "at_the_end": {"neighbours": {"Si": {"count": 7, "shortest_Å": 2.33, "mean_Å": 2.43}, "W": {"count": 4, "shortest_Å": 2.74, "mean_Å": 2.94}}, "charge_e": -0.27, "volume_Å³": 11.5, "moment_μB": 0.0}, "jump_Å": 1.96, "neighbours_left_behind": 4, "other_atoms_that_moved_over_1_Å": [], "band": [[0.0, 0.0], [0.3, 0.23], [0.9, 0.75], [1.2, 0.77], [1.6, 0.79], [1.9, 0.71], [2.0, 0.66]], "other_bands'_tops_eV": ["1.12", "1.12 (unfinished)", "1.87 (unfinished)", "1.92 (unfinished)"], "moved_with_spin": false, "rise_in_the_cell's_pressure_from_start_to_top_GPa": -0.33}}, {"cell": 2, "top_over_the_element_eV": {"r²SCAN": 0.93, "PBEsol": 0.92, "RPBE": 0.93}, "host_settled_by_eV": {"r²SCAN": 0.11}, "in_r²SCAN": {"start's_distance_from_the_void_Å": 0.6, "at_the_start": {"neighbours": {"Si": {"count": 7, "shortest_Å": 2.45, "mean_Å": 2.57}, "W": {"count": 4, "shortest_Å": 2.81, "mean_Å": 2.99}}, "charge_e": -0.02, "volume_Å³": 12.1, "moment_μB": 0.0, "atoms_near": "Si -2.45 -0.07 0.01; Si 0.27 -0.51 -2.43; Si 2.17 -1.24 0.17; Si 0.41 1.85 1.73; Si -1.05 -1.82 1.49; Si 0.44 2.05 -1.57; Si 0.51 -2.51 -1.05; W 2.46 1.34 0.18; W 1.20 -0.71 2.46; W -1.64 0.45 2.45; W -1.86 0.82 -2.64; Si -2.31 2.35 1.04"}, "host_atoms_displaced_over_1_Å_at_the_start": {"Si": 2}, "rise_in_the_cell's_pressure_on_insertion_GPa": 0.45, "estimated_change_at_a_relaxed_volume_eV": {"solution_energy": 0.0, "barrier": -0.05}, "at_the_top": {"neighbours": {"Si": {"count": 5, "shortest_Å": 2.1, "mean_Å": 2.37}, "W": {"count": 1, "shortest_Å": 2.49, "mean_Å": 2.49}}, "charge_e": -0.65, "volume_Å³": 14.6, "moment_μB": 0.0, "atoms_near": "Si -1.03 -0.24 -1.82; Si 1.38 -1.03 1.40; Si -0.31 -2.36 0.02; Si -0.70 2.25 -0.59; W 1.48 1.57 1.25; Si 2.22 1.05 -1.22; Si 2.07 -1.39 -1.56; Si -0.65 1.97 2.75; Si -1.92 -1.57 2.42; Si -3.45 0.19 0.94; W 0.15 -0.54 3.55"}, "moving_most_across_the_top": "the guest", "at_the_end": {"neighbours": {"Si": {"count": 6, "shortest_Å": 2.13, "mean_Å": 2.36}, "W": {"count": 2, "shortest_Å": 2.55, "mean_Å": 2.76}}, "charge_e": -0.7, "volume_Å³": 13.6, "moment_μB": 0.0}, "jump_Å": 2.38, "neighbours_left_behind": 6, "other_atoms_that_moved_over_1_Å": [], "band": [[0.0, 0.0], [0.1, 0.03], [0.3, 0.12], [0.9, 0.72], [1.5, 1.08], [2.1, 0.89], [2.4, 0.79]], "other_bands'_tops_eV": ["1.08", "1.15", "1.17", "1.78 (unfinished)"], "moved_with_spin": false, "rise_in_the_cell's_pressure_from_start_to_top_GPa": 1.06}}, {"cell": 2, "took_the_site_of_a_host_atom": "Si", "doubts": ["Some of these results are doubtful; see the notes after them."], "top_over_the_element_eV": {"r²SCAN": 0.18, "PBEsol": 0.2, "RPBE": 0.28}, "in_r²SCAN": {"start's_distance_from_the_void_Å": 1.9, "at_the_start": {"neighbours": {"Si": {"count": 7, "shortest_Å": 2.36, "mean_Å": 2.6}, "W": {"count": 2, "shortest_Å": 2.86, "mean_Å": 2.89}}, "charge_e": -0.05, "volume_Å³": 13.1, "moment_μB": 0.0, "atoms_near": "Si 1.48 -1.83 -0.17; Si -2.34 0.53 0.49; Si -0.91 -2.34 0.58; Si -0.74 2.11 1.31; Si 1.36 1.84 -1.30; Si -1.22 0.74 -2.39; Si 0.38 0.10 2.79; W 1.70 2.00 1.15; W -2.25 -1.27 -1.33; Si 2.62 -0.31 1.79; Si -0.18 -2.51 -2.02; Si 3.27 0.53 -0.53; Si -1.84 -1.12 2.84"}, "host_atoms_displaced_over_1_Å_at_the_start": {"Si": 1}, "rise_in_the_cell's_pressure_on_insertion_GPa": 0.53, "estimated_change_at_a_relaxed_volume_eV": {"solution_energy": -0.01, "barrier": -0.05}, "at_the_top": {"neighbours": {"Si": {"count": 7, "shortest_Å": 2.21, "mean_Å": 2.44}, "W": {"count": 2, "shortest_Å": 3.1, "mean_Å": 3.24}}, "charge_e": -0.43, "volume_Å³": 13.2, "moment_μB": 0.0, "atoms_near": "Si 0.53 1.50 1.54; Si -1.24 -1.63 -1.02; Si 1.28 -1.03 -1.61; Si 2.38 0.54 0.21; Si -2.06 -0.33 1.31; Si -2.28 1.06 -0.90; Si 0.26 -2.29 1.42; Si -0.93 2.91 -0.22; W 1.71 -0.66 2.50; Si 2.54 -1.87 0.43; W 1.52 3.00 -0.28; Si -1.95 2.19 1.97; W 0.57 -3.40 -0.79"}, "moving_most_across_the_top": "the guest", "at_the_end": {"neighbours": {"Si": {"count": 7, "shortest_Å": 2.25, "mean_Å": 2.41}, "W": {"count": 2, "shortest_Å": 2.82, "mean_Å": 2.97}}, "charge_e": -0.5, "volume_Å³": 13.0, "moment_μB": 0.0}, "jump_Å": 2.13, "neighbours_left_behind": 6, "other_atoms_that_moved_over_1_Å": [], "band": [[0.0, 0.0], [0.4, 0.09], [0.6, 0.26], [1.0, 0.46], [1.4, 0.73], [1.7, 0.79], [2.1, 0.74]], "other_bands'_tops_eV": ["0.79", "0.79", "1.45", "1.45", "1.27 (unfinished)", "1.28 (unfinished)"], "moved_with_spin": false, "rise_in_the_cell's_pressure_from_start_to_top_GPa": 0.81}, "notes_on_the_results": {"doubts": ["The end lies under 0.05 eV below the top, on the band or in the single points, so the guest may fall straight back."]}}, {"cell": 3, "doubts": ["Some of these results are doubtful; see the notes after them."], "top_over_the_element_eV": {"RPBE": 0.53}, "in_r²SCAN": {"start's_distance_from_the_void_Å": 0.3, "at_the_start": {"neighbours": {"Si": {"count": 6, "shortest_Å": 2.26, "mean_Å": 2.46}, "W": {"count": 3, "shortest_Å": 2.68, "mean_Å": 2.85}}, "charge_e": -0.22, "volume_Å³": 11.8, "moment_μB": 0.0, "atoms_near": "Si -1.62 0.89 -1.30; Si -0.93 -0.38 2.20; Si 1.51 -1.50 1.25; Si 1.85 -1.05 -1.26; Si -1.21 1.96 0.94; Si 1.76 1.98 -0.33; W 0.01 -2.64 -0.49; W 1.03 1.25 2.16; Si -2.02 -1.51 -1.43; Si 0.84 1.60 -2.56; W 0.10 -0.88 -3.03; Si -1.97 -2.26 1.06; W 3.43 0.06 0.39"}, "host_atoms_displaced_over_1_Å_at_the_start": {}, "rise_in_the_cell's_pressure_on_insertion_GPa": 1.08, "estimated_change_at_a_relaxed_volume_eV": {"solution_energy": -0.03, "barrier": -0.01}, "at_the_top": {"neighbours": {"Si": {"count": 7, "shortest_Å": 2.32, "mean_Å": 2.52}, "W": {"count": 4, "shortest_Å": 2.68, "mean_Å": 2.95}}, "charge_e": -0.17, "volume_Å³": 11.5, "moment_μB": 0.0, "atoms_near": "Si -1.90 0.93 -0.95; Si 1.76 -1.16 -1.05; Si 1.49 1.87 -0.11; Si -1.54 1.22 1.50; Si -0.99 -1.09 2.02; W -0.28 -2.66 -0.17; Si 1.51 -1.72 1.53; W 0.83 1.18 2.38; Si 0.63 1.45 -2.37; Si -2.19 -1.47 -1.31; W -0.04 -1.02 -2.83; W 3.24 0.03 0.73"}, "moving_most_across_the_top": "Si, 5.9 Å from the guest", "at_the_end": {"neighbours": {"Si": {"count": 4, "shortest_Å": 2.27, "mean_Å": 2.31}, "W": {"count": 5, "shortest_Å": 2.69, "mean_Å": 2.79}}, "charge_e": -0.41, "volume_Å³": 12.4, "moment_μB": 0.0}, "jump_Å": 2.25, "neighbours_left_behind": 4, "other_atoms_that_moved_over_1_Å": ["Si 2.2", "Si 2.1", "W 1.3", "Si 1.0", "Si 1.0"], "band": [[0.0, 0.0], [0.1, 0.34], [0.3, 0.28], [0.3, 0.45], [0.2, 0.4], [0.2, 0.4], [0.2, 0.36], [0.2, -0.18], [0.2, -0.22], [1.3, 0.36], [2.2, -0.14]], "band's_warnings": ["neb_end_point"], "other_bands'_tops_eV": ["1.66", "1.75", "1.78", "1.66 (unfinished)", "1.66 (unfinished)"], "proposed_paths_that_gave_no_band": 1, "moved_with_spin": false, "rise_in_the_cell's_pressure_from_start_to_top_GPa": 0.16}, "notes_on_the_results": {"doubts": ["The motion across the top is chiefly that of other atoms, so the barrier of the hopping atom's own step may differ."]}}, {"cell": 3, "top_over_the_element_eV": {"r²SCAN": 0.77, "PBEsol": 0.51, "RPBE": 0.6}, "in_r²SCAN": {"start's_distance_from_the_void_Å": 0.3, "at_the_start": {"neighbours": {"Si": {"count": 5, "shortest_Å": 2.28, "mean_Å": 2.49}, "W": {"count": 4, "shortest_Å": 2.65, "mean_Å": 2.72}}, "charge_e": -0.24, "volume_Å³": 12.0, "moment_μB": 0.0, "atoms_near": "Si -0.01 0.45 2.24; Si 1.00 0.15 -2.12; Si -2.13 -1.01 -0.21; W -0.13 -2.26 -1.38; W -0.89 1.85 -1.72; Si 2.44 1.16 -0.12; Si 1.42 -2.21 0.76; W -0.88 -2.00 1.70; W 0.68 2.54 0.88; Si -1.58 -0.58 -2.69; Si -1.84 2.68 0.57; Si 2.38 0.95 2.27; Si -2.64 -0.30 2.26; Si -3.26 1.01 -0.79; Si 1.38 2.94 -1.54"}, "host_atoms_displaced_over_1_Å_at_the_start": {}, "rise_in_the_cell's_pressure_on_insertion_GPa": 1.28, "estimated_change_at_a_relaxed_volume_eV": {"solution_energy": -0.05, "barrier": 0.02}, "at_the_top": {"neighbours": {"Si": {"count": 5, "shortest_Å": 2.47, "mean_Å": 2.61}, "W": {"count": 4, "shortest_Å": 2.8, "mean_Å": 2.9}}, "charge_e": -0.04, "volume_Å³": 13.0, "moment_μB": 0.0, "atoms_near": "Si 0.57 -0.73 -2.29; Si 1.26 -2.19 -0.20; Si 2.66 0.01 -0.02; Si 0.53 2.60 -0.40; Si -0.68 -1.89 1.78; W -2.54 -0.20 1.16; W -1.91 -0.69 -2.05; W 1.74 1.32 -1.97; W -0.18 0.43 2.94; Si -1.62 2.09 1.51; Si -1.74 -2.51 -0.24; Si -0.89 1.67 -2.50; Si 2.28 0.44 2.34; Si 0.69 2.67 2.00"}, "moving_most_across_the_top": "Si, 2.7 Å from the guest", "at_the_end": {"neighbours": {"Si": {"count": 4, "shortest_Å": 2.46, "mean_Å": 2.6}, "W": {"count": 4, "shortest_Å": 2.79, "mean_Å": 2.91}}, "charge_e": -0.03, "volume_Å³": 13.3, "moment_μB": 0.0}, "jump_Å": 2.43, "neighbours_left_behind": 6, "other_atoms_that_moved_over_1_Å": ["Si 2.5", "Si 1.4"], "band": [[0.0, 0.0], [0.5, 0.3], [1.3, 0.84], [1.9, 0.89], [1.9, 0.65], [2.1, 0.5], [2.4, 0.91], [2.4, 0.69]], "other_bands'_tops_eV": ["1.38", "1.24 (unfinished)", "1.54 (unfinished)", "2.18 (unfinished)", "1.14 (unfinished)"], "moved_with_spin": false, "rise_in_the_cell's_pressure_from_start_to_top_GPa": -0.35}}], "run_times": ["a search for paths on the learned potential PET-MAD-S 1.6 (109 atoms): 2,902 s on 16 vCPUs (Intel Xeon).", "r²SCAN relaxations and elastic bands in our DFT code, for a guest in a void, 13 runs (109 atoms): 25 to 116 s each on one H200.", "searches for saddles and their ends with the learned potential PET-MAD, and not DFT, 7 runs (109 atoms): 1,210 to 3,264 s each on 16 vCPUs (AMD EPYC, Intel Xeon).", "a search for paths on the learned potential PET-MAD-S 1.6, 2 runs (109 atoms): 725 to 2,038 s each on 4 vCPUs (AMD EPYC).", "searches for lower electronic states, and single points in r²SCAN, PBEsol and RPBE, in our DFT code, 9 runs (108 to 109 atoms): 21 to 75 s each on one H200.", "r²SCAN relaxations and elastic bands in our DFT code, for a guest in a void, 3 runs (109 atoms): 20 to 50 s each on one H100.", "searches for lower electronic states, and single points in r²SCAN, PBEsol and RPBE, in our DFT code, 2 runs (108 to 109 atoms): 27 to 70 s each on one H100.", "r²SCAN relaxation of an element's crystal in our DFT code (1 atoms): 9 s on 8 vCPUs (AMD EPYC).", "PBEsol relaxation of an element's crystal in our DFT code (1 atoms): 7 s on 8 vCPUs (AMD EPYC).", "RPBE relaxation of an element's crystal in our DFT code (1 atoms): 8 s on 8 vCPUs (AMD EPYC)."]}